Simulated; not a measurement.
{"formula": "Hf3Zr5N2", "space_group": "Ibam", "property": "electric field gradients and quadrupole couplings", "method": {"name": "r²SCAN", "program": "dft", "known_error": "In our tests on 74 crystals, 83 quadrupole couplings of various elements lay typically 10% from the measured ones, and within 25% four times in five, though small ones can be far off."}, "notes": ["The gradients are for atoms at rest. Vzz is the tensor's principal value of largest size. A coupling is the size of eQVzz/h, for the isotope's tabulated quadrupole moment Q (Stone, IAEA, INDC(NDS)-0833, 2021). A site's number counts its element's sites in the structure's order.", "Spin–orbit coupling is left out, which can move the gradients at and beside Hf. In our tests it moved some heavy elements' by next to nothing, and Bi's in Bi₂Se₃ by over half."], "structure": {"cell": {"a": 8.707, "b": 13.241, "c": 6.514}, "sites": [["Hf", "4a", 0, 0, 0.25], ["Hf", "8j", 0.2442, 0.3754, 0], ["Zr", "4b", 0.5, 0, 0.25], ["Zr", "8g", 0, 0.2407, 0.25], ["Zr", "8j", 0.2437, 0.6243, 0], ["N", "8j", 0.0032, 0.882, 0]], "relaxed_in": "r²SCAN", "starting_structure": "a calculated one from the Alexandria database"}, "values": {"sites": {"Hf1": {"Vzz_1e21_V_per_m2": 18.2, "asymmetry": 0.19, "isotope": "177Hf", "quadrupole_coupling_size_MHz": 1481, "highest_NQR_line_MHz": 316}, "Hf2": {"Vzz_1e21_V_per_m2": -15.6, "asymmetry": 0.13, "isotope": "177Hf", "quadrupole_coupling_size_MHz": 1269, "highest_NQR_line_MHz": 271}, "Zr1": {"Vzz_1e21_V_per_m2": 7.13, "asymmetry": 0.47, "isotope": "91Zr", "quadrupole_coupling_size_MHz": 30.4, "highest_NQR_line_MHz": 8.75}, "Zr2": {"Vzz_1e21_V_per_m2": 7.76, "asymmetry": 0.47, "isotope": "91Zr", "quadrupole_coupling_size_MHz": 33.0, "highest_NQR_line_MHz": 9.52}, "Zr3": {"Vzz_1e21_V_per_m2": -4.91, "asymmetry": 0.11, "isotope": "91Zr", "quadrupole_coupling_size_MHz": 20.9, "highest_NQR_line_MHz": 6.26}, "N": {"Vzz_1e21_V_per_m2": -1.28, "asymmetry": 0.33, "Vzz_axis": "along a (along its bonds to Hf and Zr)", "isotope": "14N", "quadrupole_coupling_size_MHz": 0.635, "highest_NQR_line_MHz": 0.528}}}, "ground_state": {"method": "r²SCAN", "program": "dft", "energy_above_hull_meV_per_atom": 110, "magnetic_order": "none"}, "notes_on_the_results": {"notes": ["By Löwdin's projections, N's p orbital along the axis of Vzz holds 1.43 electrons, and the two across it 1.39 each on average. These counts move charge from anions to cations, so they compare only between sites with like neighbours, and to about 0.03 electron. In our tests an imbalance of under 0.2 electron followed the gradient poorly.", "At Hf1, Hf2, Zr1, Zr2 and Zr3, a coarser mesh of k-points may change the gradient by up to a quarter, or by 0.04 × 10²¹ V/m² where it is small."]}, "run_times": {"this_property": ["r²SCAN single point with electric field gradients, 2 runs (20 atoms): 28 s (256 k-points) and 34 s (576 k-points) on 16 vCPUs (AMD EPYC).", "r²SCAN single point (20 atoms, 256 k-points): 37 s on 16 vCPUs (AMD EPYC).", "Together these used 26 vCPU-minutes."]}}